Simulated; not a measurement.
{"formula": "Er2Ti2O7", "space_group": "Fd-3m", "property": "thermal expansion", "method": {"name": "the quasi-harmonic approximation to first order (Grüneisen's relation), by finite displacements in r²SCAN", "program": "Our DFT code for the forces and stresses, with our own scripts for the phonons and their sums", "known_error": "In our test of r²SCAN on 31 insulators without moments, mostly simple and all bonded in three dimensions, which left out unsettled results, the mean coefficient near 300 K was typically 9% from the measured one, and nine in ten were within 20%."}, "notes": ["Our tests of these vibrations against measurement had no crystal with a partly filled 4f shell in the core.", "The remaining notes are on the crystal's structure and ground state.", "Er is calculated as trivalent, with its 4f electrons held in the core, so their moment and levels are left out. Its PAW file is pslibrary's, regenerated with an added f projector that was set by agreement with VASP.", "The gap in r²SCAN is usually too narrow, but the 4f levels that are left out, above all Pr's and Tb's, can really lie inside a wide gap, and make the real one narrower still."], "caution": "Some of these results are doubtful; see the notes after them.", "values": {"mean_linear_expansion_at_300_K_1e-6_per_K": null}, "structure": {"origin_choice": 2, "cell": {"a": 10.027}, "sites": [["Er", "16c", 0, 0, 0], ["Ti", "16d", 0.5, 0.5, 0.5], ["O", "8a", 0.125, 0.125, 0.125], ["O", "48f", 0.4185, 0.125, 0.125]], "relaxed_in": "r²SCAN", "starting_structure": "a calculated one from the Materials Project"}, "measured": ["The measured bulk modulus is 220 ± 13 GPa, by high-pressure x-ray diffraction, on a polycrystal (Modak et al., arXiv:2406.04128, 2024).", "The measured heat capacity is 19.91 J/(K·mol of atoms), at 298.15 K, by adiabatic calorimetry (Bissengaliyeva et al., Journal of Chemical & Engineering Data, 2022).", "A measured heat capacity also includes any share of the spins."], "ground_state": {"method": "r²SCAN", "program": "our DFT code", "energy_above_hull_meV_per_atom": 0, "magnetic_order_without_4f_moments": "none"}, "notes_on_the_results": {"notes": ["The expansion isn't settled, since at the wavevectors that were sampled some modes change so steeply with strain that by 300 K the terms which this first-order theory leaves out are large. The mode most at fault lies at 55 cm⁻¹, with 95% of its kinetic energy on Ti, and has a Grüneisen parameter of 23.9. Taken at face value it gives a mean linear coefficient of 20.5 × 10⁻⁶/K. The numbers that follow may be far off, and aren't counted as results. The phonons are frozen waves at one special wavevector, in a supercell of 44 atoms, with the crystal pulled and pushed by up to 0.8%. The wavevectors were chosen from the lattice alone, since none of the learned potentials could guide the choice.", "At 300 K the mean linear coefficient is 20.5 × 10⁻⁶/K. The mean coefficient is 15.9 at 100 K, 19.0 at 200 K, 21.3 at 400 K, 21.7 at 500 K and 22.1 at 700 K. By 1000 K its mean length has changed by over 1.7%, beyond which this first-order theory isn't trusted. At face value, and if the crystal stays solid, it gives 22.3 at 1000 K, 22.4 at 1300 K and an average of 21.8 from 300 to 1000 K, which isn't counted as a result. The modes and the stiffness are kept as at 0 K, so above 300 K a real crystal's coefficient usually rises further than these do.", "At 300 K the coefficient is the mean Grüneisen parameter, 4.51, times the heat capacity, 2.80 J/(K cm³), over three times the bulk modulus, 205.3 GPa by Reuss's bound, all at the volume that zero-point motion gives at 0 K. The first two multiply to the thermal pressure coefficient, by which the pressure rises at fixed volume: 12.63 MPa/K. The full quasi-harmonic approximation, which lets the crystal soften as it swells, runs away by 300 K. Here the full approximation takes each frequency as a straight line in the strain. In our test on seven cubic crystals, a fifth to a third of its rise over the first-order value came from that simplification.", "The lowest third of the modes, at 121 cm⁻¹ on average and with 50% of their kinetic energy on Er, have a Grüneisen parameter of 8.66, and add 16.2 × 10⁻⁶/K to the mean coefficient. For the middle third (323 cm⁻¹, 67% on O) those are 1.63 and 2.6, and for the highest (572 cm⁻¹, 92% on O) 1.56 and 1.7. Each parameter may be off by 0.4 or more. No mode at these wavevectors has a negative Grüneisen parameter.", "Zero-point motion changes the static crystal's volume by +0.79%, and warming to 300 K by a further +1.46%, which makes 11.72 Å³ per atom. That takes the bulk modulus from the static crystal's 211.2 GPa to 194.5. The heat capacity at 300 K is 19.5 J/(K·mol of atoms) at constant volume, and 21.1 at constant pressure.", "The calculated modes' frequencies follow, in cm⁻¹ at the volume of 0 K, with each one's Grüneisen parameter under an even pressure in brackets. At X: 2 × 33 (22), 2 × 44 (15), 2 × 44 (30), 2 × 58 (9.12), 2 × 95 (4.35), 2 × 113 (1.99), 2 × 145 (3.56), 2 × 170 (2.74), 2 × 198 (2.05), 2 × 212 (1.30), 2 × 219 (0.97), 2 × 225 (0.53), 2 × 252 (2.12), 2 × 276 (2.72), 2 × 286 (2.13), 2 × 312 (1.61), 2 × 323 (0.49), 2 × 349 (2.15), 2 × 355 (1.47), 2 × 372 (1.81), 2 × 382 (1.76), 2 × 418 (1.15), 2 × 423 (1.50), 2 × 426 (2.13), 2 × 473 (1.58), 2 × 479 (1.37), 2 × 568 (1.83), 2 × 569 (1.60), 2 × 596 (1.38), 2 × 601 (1.16), 2 × 601 (1.68), 2 × 755 (1.27), 2 × 806 (1.27).", "In DFT the crystal has no imaginary mode at the wavevectors that were calculated for these numbers, at the volume that it has at rest. But in the learned potential PET-OMat, which relaxes the structure in place of DFT, the crystal has an imaginary mode of 72i cm⁻¹ at rest or under a slight strain. None of the distortions that DFT tried, which a separate search in learned potentials chose and which were frozen in with nothing relaxed, lowers its energy by as much as 0.3 meV per atom. If it has a very soft mode after all, so few wavevectors miss what that adds. Left out are defects, melting and other changes of phase, and any anharmonicity beyond the modes' shift with strain.", "A separate calculation of its harmonic spectrum, by frozen waves, found no imaginary mode at its own wavevectors.", "The remaining notes are on the crystal's structure and ground state.", "Learned potentials relaxed some other structures of this formula and put them higher, and DFT didn't calculate them, so one may still be lower."]}, "run_times": {"this_property": ["The learned potential PET-OMat, relaxation, and quasi-harmonic phonons in supercells (22-atom unit cell): 2.4 min on 4 vCPUs (AMD EPYC).", "The learned potential PET-OMat, search for soft phonons and shears in small supercells, with nothing relaxed (22-atom unit cell, 3 irreducible q-points): 28 s on 4 vCPUs (AMD EPYC).", "The learned potential PET-MAD, search for soft phonons and shears in small supercells, with nothing relaxed (22-atom unit cell, 3 irreducible q-points): 40 s on 4 vCPUs (AMD EPYC).", "Our DFT code, r²SCAN single point, 12 runs: from 9 s (44 atoms, 25 k-points) to 40 s (22 atoms, 6×6×6 k-mesh) on 4 vCPUs (Intel Xeon), summing to 4.2 min.", "Our DFT code, r²SCAN single point, 12 runs: from 11 s (44 atoms, 25 k-points) to 82 s (44 atoms, 36 k-points) on 16 vCPUs, summing to 9.9 min.", "Together these used 3.2 vCPU-hours."]}}